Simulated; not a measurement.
{"formula": "V12AlSn2Sb", "space_group": "Pmmm", "property": "magnetic moments under pressure", "method": {"name": "r²SCAN, from cells of slightly less and more volume with the shape and atoms relaxed, at 0 K", "program": "dft", "known_error": "In our tests of r²SCAN on three strongly magnetic metals, the net moment's fall with pressure was within 12% of the measured one in two of them, but three times too small in YFe₂, and in 29 crystals whose d ln m/d ln V was 1 or more, another meta-GGA found no magnetic order in half, and typically differed by a factor of two in the rest."}, "notes": ["The values leave out spin–orbit coupling."], "caution": "Some of these results are doubtful; see the notes after them.", "structure": {"cell": {"a": 4.906, "b": 4.934, "c": 9.764}, "sites": [["V", "2i", 0.2676, 0, 0], ["V", "2j", 0.2528, 0, 0.5], ["V", "2r", 0, 0.5, 0.1205], ["V", "2r", 0, 0.5, 0.3727], ["V", "4v", 0.5, 0.2556, 0.243], ["Al", "1f", 0.5, 0.5, 0], ["Sn", "2q", 0, 0, 0.2491], ["Sb", "1h", 0.5, 0.5, 0.5]], "relaxed_in": "r²SCAN", "starting_structure": "a calculated one, made by putting other elements into a structure from the Materials Project or the Crystallography Open Database and relaxing it with the learned potential PET-OMat"}, "values": {"log_moment_slope_with_log_volume": null, "hydrostatic_bulk_modulus_GPa": null}, "ground_state": {"method": "r²SCAN", "program": "dft", "energy_above_hull_meV_per_atom": 49, "magnetic_order": "antiferromagnetic"}, "notes_on_the_results": {"notes": ["Under pressure the cell's shape doesn't follow smoothly, so the numbers that follow may be far off, and don't count as results. With 2% less and more volume (steps of 0.02 in ln V), and the shape and atoms relaxed, in the same magnetic order, the pressure changes by +3.44 and −3.20 GPa, which is a bulk modulus of 166 GPa. Each 1% of volume changes a by 0.22%, b by 0.65% and c by 0.13%. The integral of the spin density's size, which is 0.48 μB per atom, changes by −23.10% when squeezed and by +21.41% when stretched, so d ln m/d ln V is 11.13.", "Its elastic constants didn't settle whether the structure is mechanically stable, and these results are for it with its symmetry kept.", "The remaining notes are on the crystal's structure and ground state.", "DFT often gives a metal weak moments that the real one lacks, so this one's may not be real.", "In its magnetic order, a distortion strains the crystal by up to 0.4% and shifts atoms by up to 0.05 Å, which is averaged out in the structure that is given."]}, "run_times": {"this_property": ["r²SCAN relaxation in a fixed cell, 10 runs (16 atoms, 360 k-points, spin-polarised): from 3.7 min (4 steps) to 16 min (11 steps) on 16 vCPUs, summing to 79 min."]}}